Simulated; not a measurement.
{"material": "amorphous Ge₂₄Sn₈Te₆₈", "family": "selector and phase-change alloys", "design": {"base": "Te", "second": "Ge", "second_percent": 24, "third": "Sn", "third_percent": 8, "fourth": null, "fourth_percent": 0}, "nominal_atomic_percent": {"Ge": 24.0, "Sn": 8.0, "Te": 68.0}, "method": "One cell of this glass, which learned potentials quenched from the melt and DFT then relaxed. One cell's values scatter about the glass's. The melts were cooled under a load, which was chosen to bring six trial glasses near their measured densities. So fast a quench leaves more disorder than a real glass has, and the composition may really crystallise or unmix. VASP then calculated the cells in r²SCAN+rVV10 at one k-point, without spin. A cell counts as relaxed if no force is over 0.15 eV/Å. A learned potential proposes how the ions follow a strain or a field, and directions in which it slides are pinned. That can leave one cell's modulus a fifth too high. The moduli are Voigt's averages, an upper bound. Neighbours are counted within 0.4 Å of the sum of their covalent radii but not across four-membered rings, and their means are over the atoms. The mean bond length averages each kind of bond's median. The formation energy is from the elements' crystals and molecules, whose runs had their own cutoff and k-meshes, with no correction. The electrons' responses are plain r²SCAN's. The spectrum is of independent electrons on a finer mesh, with the empty bands raised by HSE06's shift. Tauc's line is fitted where α is 100,000 to 400,000 per cm. The index is at 1550 nm, from that spectrum alone. The index leaves out the defects' absorption, below the Tauc gap or under 0.25 eV in r²SCAN. A nearly gapless cell's index can be a fifth from the others'.", "check_against_measurements": {"summary": "Against measurements on chalcogenide films and glasses, this method's mean error, and its root-mean-square error in a change, were: density 3% low and 4% (32 cases, and 1 with no value); Young's modulus 14% low and 20% (32 cases); index 7% high and 11% (18 cases); dielectric constant κ 4% high and 24% (8 cases, and 2 with no value); Tauc gap 22% low and 29% (27 cases). Over amorphous materials of all sorts, they were 1% high and 2% for 50 bond lengths, and 1% high and 13% for 53 coordination numbers. Between like materials the Tauc gap did no better than predicting no change. There were too few cases to judge dielectric constant κ. No formation energy or thermal conductivity was compared.", "properties": {"density": {"bar": "met", "least_change_taken_as_resolved": "10%"}, "Young's modulus": {"bar": "missed, with an error in a change of 20%, against a bar of 13% and 44% for predicting no change", "least_change_taken_as_resolved": "22%"}, "refractive index": {"bar": "missed, with an error in a change of 11%, against a bar of 3.5% and 22% for predicting no change", "least_change_taken_as_resolved": "13%"}, "mean bond length": {"bar": "missed, with an error in a change of 2.7% among films, against a bar of 2% and 22% for predicting no change", "least_change_taken_as_resolved": "4%"}, "mean coordination number": {"bar": "missed, with an error in a change of 13% (15% among films), against a bar of 10% and 69% for predicting no change", "least_change_taken_as_resolved": "17%"}}, "failed": {"Tauc gap, between like materials": "an error in a change of 29%, against a bar of 9% and 24% for predicting no change"}}, "doubts": ["Its gap in r²SCAN is under 0.25 eV on the spectrum's finer mesh, and defect levels often inflate such a cell's ε∞, which here is 18.9."], "atoms_in_the_cell": {"Ge": 24, "Sn": 8, "Te": 68}, "density_g_per_cm3": 5.479, "youngs_modulus_gpa": 20.778, "mean_coordination": 2.68, "mean_bond_length_angstrom": 2.741, "formation_energy_ev_per_atom": 0.021, "refractive_index": 4.471, "tauc_gap_ev": 0.463, "bulk_modulus_gpa": 17.351, "shear_modulus_gpa": 7.989, "electronic_dielectric_constant": 18.915, "hse06_gap_between_levels_at_gamma_ev": 0.634, "failures": [], "structure_from_the_learned_potential": {"cubic_cell_side_angstrom": 14.961, "positions_angstrom": {"Ge": [[2.844, 9.634, 0.287], [0.395, 4.123, 6.01], [5.675, 5.206, 13.434], [5.214, 12.958, 13.327], [14.689, 13.903, 10.879], [7.11, 7.689, 4.039], [12.142, 5.644, 0.691], [14.395, 6.883, 3.736], [8.366, 2.935, 6.676], [10.98, 0.817, 8.522], [12.768, 12.187, 7.487], [8.307, 1.281, 2.93], [10.284, 1.904, 0.164], [0.238, 0.678, 14.817], [0.242, 7.677, 1.404], [6.236, 7.827, 7.689], [1.4, 2.655, 3.035], [8.631, 12.937, 7.167], [13.567, 5.538, 9.268], [5.514, 11.481, 9.496], [7.98, 4.661, 10.027], [1.368, 0.772, 6.84], [9.822, 13.715, 1.423], [14.644, 10.408, 3.892]], "Sn": [[5.481, 8.437, 11.64], [3.972, 1.583, 13.438], [9.2, 6.762, 13.177], [12.497, 13.016, 13.969], [10.144, 9.854, 5.704], [9.035, 4.705, 2.646], [5.636, 10.964, 5.405], [9.659, 10.095, 10.537]], "Te": [[11.783, 3.669, 13.941], [7.44, 13.789, 2.512], [6.534, 13.939, 5.934], [4.64, 13.609, 8.008], [5.027, 5.408, 7.195], [2.601, 14.474, 14.802], [11.588, 8.586, 8.838], [2.741, 7.093, 0.803], [10.014, 7.048, 1.127], [3.425, 12.191, 11.385], [0.209, 11.937, 12.86], [2.271, 6.271, 8.546], [10.527, 12.835, 5.445], [7.939, 10.143, 3.578], [3.289, 0.851, 3.092], [11.628, 12.318, 10.433], [3.699, 1.544, 5.732], [7.934, 10.534, 7.862], [2.923, 9.615, 12.556], [9.79, 14.614, 13.865], [6.009, 0.289, 12.094], [4.806, 7.929, 5.182], [13.81, 2.983, 9.599], [14.69, 8.979, 7.344], [8.673, 10.946, 14.416], [1.54, 9.202, 5.297], [11.184, 11.596, 1.773], [6.911, 2.843, 4.53], [13.829, 6.982, 14.221], [13.348, 14.789, 8.034], [7.791, 3.881, 12.584], [0.381, 11.484, 8.798], [3.749, 11.991, 3.336], [6.423, 5.933, 2.318], [14.212, 12.767, 5.002], [13.742, 10.316, 11.05], [1.673, 3.494, 8.27], [7.046, 11.297, 12.015], [0.395, 6.803, 10.59], [13.791, 14.136, 1.419], [1.794, 12.973, 6.357], [10.724, 9.479, 13.285], [4.518, 3.692, 0.29], [13.656, 0.659, 12.676], [11.089, 2.512, 10.463], [7.801, 2.579, 0.661], [7.124, 1.791, 8.622], [9.4, 6.718, 4.991], [5.028, 10.661, 1.282], [10.561, 1.705, 6.141], [11.035, 0.935, 2.578], [13.535, 6.017, 6.643], [9.033, 5.357, 7.421], [2.006, 5.01, 4.082], [0.463, 3.138, 0.664], [6.512, 7.59, 14.291], [14.59, 1.762, 4.856], [7.836, 7.406, 10.282], [11.338, 6.268, 10.378], [3.973, 5.836, 11.576], [5.408, 3.944, 9.627], [12.485, 8.973, 3.623], [12.771, 4.818, 3.049], [2.089, 0.188, 10.374], [2.05, 2.621, 11.713], [0.403, 10.416, 1.295], [4.174, 9.195, 8.876], [9.228, 14.066, 9.492]]}}, "structure_relaxed_by_dft": {"cubic_cell_side_angstrom": 15.105, "positions_angstrom": {"Ge": [[2.813, 10.032, 0.39], [0.417, 4.125, 6.074], [6.027, 5.292, 13.245], [5.534, 12.917, 13.095], [14.72, 13.971, 11.204], [6.899, 7.789, 3.865], [12.292, 5.732, 0.709], [14.55, 6.972, 3.787], [8.46, 2.646, 6.812], [11.127, 0.777, 8.787], [12.582, 12.287, 7.993], [8.438, 1.392, 2.754], [10.645, 2.008, 0.288], [0.68, 0.653, 0.018], [0.298, 7.792, 1.476], [6.207, 8.174, 7.375], [1.556, 2.65, 3.091], [9.131, 13.091, 7.149], [13.746, 5.408, 9.451], [4.873, 11.597, 9.591], [7.765, 5.006, 9.942], [1.276, 0.755, 6.852], [9.282, 13.385, 0.769], [14.652, 10.562, 4.097]], "Sn": [[5.555, 8.526, 11.38], [4.311, 1.563, 13.489], [9.499, 7.248, 13.45], [12.94, 13.445, 14.738], [9.973, 9.785, 5.33], [9.095, 4.917, 3.102], [5.67, 10.914, 5.673], [9.818, 10.12, 10.749]], "Te": [[12.156, 3.727, 14.119], [7.25, 14.233, 2.188], [6.679, 13.801, 6.176], [4.632, 13.768, 8.12], [5.027, 5.764, 6.754], [3.056, 14.655, 14.993], [11.86, 8.506, 9.277], [2.83, 7.445, 0.76], [10.134, 7.067, 1.203], [3.133, 12.258, 11.574], [0.084, 12.052, 13.16], [2.314, 6.286, 8.525], [10.541, 12.825, 4.649], [7.668, 10.309, 3.491], [3.429, 0.821, 3.248], [11.565, 12.496, 10.728], [3.689, 1.501, 5.893], [8.603, 10.601, 7.856], [3.065, 9.675, 12.881], [10.18, 14.985, 13.903], [6.309, 0.214, 12.166], [4.46, 7.849, 4.859], [14.079, 2.861, 9.889], [14.619, 8.98, 7.522], [8.1, 11.473, 14.46], [1.391, 9.397, 5.559], [11.11, 11.926, 2.0], [7.085, 2.798, 4.554], [13.961, 7.178, 14.448], [13.439, 14.84, 8.189], [8.248, 4.112, 12.392], [15.062, 11.489, 9.049], [3.682, 11.983, 3.729], [6.519, 5.903, 2.18], [13.917, 12.849, 5.218], [13.79, 10.274, 11.387], [1.727, 3.49, 8.291], [6.982, 11.522, 11.204], [0.52, 6.677, 10.663], [14.613, 14.409, 1.865], [1.428, 13.166, 6.307], [10.466, 10.094, 13.838], [4.773, 3.848, 15.095], [14.067, 0.707, 13.111], [11.457, 2.359, 10.834], [8.264, 2.994, 0.631], [6.987, 1.443, 8.537], [8.597, 6.894, 5.576], [5.003, 11.015, 1.479], [10.688, 1.431, 6.304], [11.087, 1.138, 2.726], [13.627, 5.899, 6.796], [9.607, 4.548, 8.162], [2.043, 5.004, 4.182], [0.743, 3.168, 0.701], [6.694, 7.726, 14.118], [14.764, 1.811, 4.856], [7.849, 7.598, 9.711], [11.588, 6.157, 10.742], [4.308, 5.826, 11.366], [5.544, 3.754, 9.352], [12.643, 9.024, 3.545], [13.043, 4.901, 3.019], [1.994, 0.054, 10.433], [2.342, 2.474, 11.745], [0.21, 10.505, 1.457], [3.918, 9.316, 8.7], [9.333, 14.171, 9.725]]}}, "run_times": ["melt and quench on a learned NEP in LAMMPS, and an anneal on PET-MAD-S 1.6, 6 runs (100 atoms): 1,312 to 1,496 s each on 4 vCPUs (AMD EPYC).", "r²SCAN+rVV10 relaxation in VASP, 6 runs (100 atoms): 696 to 3,464 s each on 16 vCPUs (AMD EPYC, Intel Xeon).", "r²SCAN response to a field in VASP, with no result, 3 runs: 91 to 8,518 s each on 16 vCPUs (AMD EPYC).", "r²SCAN+rVV10 elastic constants in VASP, 6 runs (100 atoms): 749 to 1,378 s each on 16 vCPUs (AMD EPYC, Intel Xeon).", "HSE06 levels in VASP, 4 runs (100 atoms): 212 to 261 s each on 16 vCPUs (AMD EPYC).", "r²SCAN optical spectrum in VASP, 4 runs (100 atoms): 432 to 802 s each on 16 vCPUs (AMD EPYC, Intel Xeon).", "r²SCAN response to a field in VASP (100 atoms): 3,619 s on 16 vCPUs (AMD EPYC).", "r²SCAN+rVV10 force constants in VASP (100 atoms): 664 s on 16 vCPUs (Intel Xeon)."]}